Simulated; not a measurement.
{"material": "A free film of polar orthorhombic (Pca2₁) HfO2 with (111) faces, 5 layers of cations thick, at its crystal's own lattice, with 3 × (NH3 taken up) on each face of the cell", "series": ["A free film of polar orthorhombic (Pca2₁) HfO2 with (111) faces, 5 layers of cations thick, at its crystal's own lattice, with both faces ended alike. What changes is the ending.", "A free film of HfO2 with faces that come from the fluorite cube's {111}, 5 layers of cations thick, at its crystal's own lattice, with 3 × (NH3 taken up) on each face of the cell. What changes is the phase and its face.", "A free film of polar orthorhombic (Pca2₁) HfO2 with (111) faces, 5 layers of cations thick, at its crystal's own lattice, with n × (NH3 taken up) on each face of the cell. What changes is the number n.", "A free film of a compound in the phase polar orthorhombic (Pca2₁) with (111) faces, 5 layers of cations thick, at its crystal's own lattice, with 3 × (NH3 taken up) on each face of the cell. What changes is the compound."], "method": "Plane-wave PAW DFT in VASP 6.6.1, with static nuclei and a 600 eV cutoff, on a neutral periodic film of Hf20O40H18N6 with 14 Å of vacuum and a dipole correction. It was cut from the crystal's r²SCAN+rVV10 structure (indexed on a cell of 5.225, 5.015 and 5.038 Å at 90.0°, 90.0° and 90.0°), with a face of 7.108 × 7.242 Å at 60.8°. Energies are on a 1×2 k-mesh that is shifted off Γ. Levels are on a 2×2 one with Γ, which can miss a band's edge, and so are HSE06's energies, as differences from r²SCAN+rVV10's. One-shot HSE06 is HSE06's energy and levels on r²SCAN+rVV10's orbitals, without self-consistency. There is no vibrational energy, substrate or electrode. The learned potential PET-MAD, with an electrostatic term of ours, relaxed 1675 arrangements of a face on 1 cut of the crystal, with the inside held, and then 48 whole films. With its steps, r²SCAN+rVV10 relaxed 6 structures, and this is the lowest that keeps the phase. The others ended +0.05, +0.05, +0.21, +0.23 and +0.25 eV from it. No larger cell was searched, and no other phase unless the film fell into it. Every atom was free, with no symmetry. The other functionals' values are single points on that structure and on its crystal's. By our own marks, a film keeps its phase if at most a twentieth of its middle layers' bonds break, as few are new, and as vectors they lie within 0.35 Å of the crystal's on average. A bond that moves by over 1.2 Å counts as broken.", "known_errors": ["r²SCAN+rVV10's adsorption energies of water, with no vibrations, against 10 heats measured on oxides' powders: 39% off on average (our mark is 25%), and 10 are too large in size; the changes between them are 59% off (mark 50%), and 26 of 33 go the right way. This missed our marks.", "r²SCAN+rVV10's adsorption energies of water and ammonia, with no vibrations, against 6 from thermal desorption off single faces of TiO2 and MgO: 24% off on average (our mark is 25%), and 5 are too large in size; the changes between them are 40% off (mark 50%), and 6 of 6 go the right way. This met our marks.", "r²SCAN+rVV10's surface energies with water, against 7 measured on powders: 62% off on average (our mark is 25%), and 0 are too large in size; the changes between them are 92% off (mark 50%), and 13 of 17 go the right way. This missed our marks.", "The crystals' ionisation energies in HSE06, one-shot or self-consistent, against 9 from photoemission on oxides and GaN: 7% off on average (our mark is 10%), and 3 are too large in size; the changes between them are 71% off (mark 50%), and 24 of 27 go the right way. This missed our marks.", "A search with twice the effort, from another seed, found a lower form, by over 0.02 J/m², in 3 of 34 films with an ending or moved ions that keep their phase. The largest gain was 0.09 J/m², or 8% of their mean surface energy.", "The records give the forms so found, but a film with no such start may have missed as much.", "With hydrogen on the faces, the levels depend on which of several nearly tied arrangements is lowest. In 33 of our first 94 watered films with several forms, those within 0.1 eV of each other differed by over 0.5 eV in the vacuum's step, and by up to 1.9 eV, or 30% of an ionisation energy.", "In PBEsol, Quantum ESPRESSO's energies for each area differ from VASP's by 1.1% on average, in 82 of our bare films.", "On average over the 348 of our bare HfO2 films that had both, one-shot HSE06 differs from self-consistent HSE06 by 0.3% in the energy for each area, +0.05 eV (+0.6%) in the ionisation energy and +0.13 eV (+2.5%) in the gap.", "Another code, our DFT code, with its own PAW files, puts the polar, antipolar and tetragonal crystals' r²SCAN+rVV10 energies over the monoclinic's within 2.1 meV per cation of VASP's, and within 3.5%."], "doubts": ["Some of these results are doubtful; see the notes after them."], "thickness_at_the_crystal's_density_nm": 1.47, "r²SCAN+rVV10_phase": "Of the 53 bonds that its middle has as cut, it has broken 0, and it has made 0 new. As vectors they lie 0.10 Å from the crystal's. The coordination there is 6.7. So it keeps its phase.", "energies": {"about": "The film's energy over that of its crystal and the gases, for the area of its two faces, so it's their mean. The cell takes up 6 NH3, as free molecules at 0 K.", "excess_energy_J_per_m2": {"r²SCAN+rVV10": 0.548, "r²SCAN": 0.488, "PBEsol": 0.361, "LDA": 0.177, "one-shot HSE06": 0.532, "spread_as_percent_of_the_main_value": 68}, "the_compound's_usual_phase": "monoclinic (P2₁/c)", "the_film's_energy_over_that_phase's_crystal_and_the_gases_meV_per_cation": {"r²SCAN+rVV10": 198.4, "r²SCAN": 198.5, "PBEsol": 161.1, "LDA": 98.1, "one-shot HSE06": 221.1}, "its_own_crystal's_part_of_that_meV_per_cation": {"r²SCAN+rVV10": 44.8, "r²SCAN": 61.7, "PBEsol": 60.0, "LDA": 48.6, "one-shot HSE06": 71.9}, "coverage": "6.68 × (NH3 taken up) per nm²", "energy_of_the_change_from_the_bare_film_eV": {"for": "each (NH3 taken up)", "r²SCAN+rVV10": -1.136, "r²SCAN": -0.947, "PBEsol": -0.992, "LDA": -1.394, "one-shot HSE06": -0.77, "methods_agree_on_the_sign": "yes"}}, "r²SCAN+rVV10_stress": {"about": "The film's stress beyond its crystal's, as the mean of its two faces. It's positive where a face would shrink, and x is along the cell's first axis.", "excess_stress_N_per_m": {"xx": -0.2, "yy": 0.14, "xy": 0.1}}, "r²SCAN+rVV10_polarisation": {"the_crystal's_bound_charge_by_formal_charges": "0.91 e on each face of the cell (33 μC/cm²), positive on the bottom", "cations'_mean_shift_against_the_anions_along_x_y_and_the_normal_A": {"in_the_crystal": [0.204, -0.114, -0.168], "in_the_film's_middle": [0.202, -0.1, -0.065]}, "about_that_shift": "The film's is the crystal's, plus the mean change in each middle cation's offset from the centre of the 8 anions that are its nearest in the unstrained crystal. ", "that_shift_in_the_middle_along_the_crystal's_as_percent_of_it": 77}, "levels_eV": {"the_top's_vacuum_over_the_bottom's": {"r²SCAN+rVV10": 1.6, "r²SCAN": 1.6, "PBEsol": 1.43, "LDA": 1.42}, "about_the_edges": "Against the vacuum beside each face. The film's own edges are its last filled and first empty levels, wherever in the film they lie. The crystal's edges are those of the bulk, placed by the mean potential at the middle layers' cations, so they leave out surface states and confinement.", "the_film's_own_edges": {"r²SCAN+rVV10": {"top": {"ionisation_energy": 4.4, "electron_affinity": 2.18}, "bottom": {"ionisation_energy": 2.8, "electron_affinity": 0.58}, "gap": 2.22}, "one-shot HSE06": {"top": {"ionisation_energy": 5.14, "electron_affinity": 2.25}, "bottom": {"ionisation_energy": 3.55, "electron_affinity": 0.66}, "gap": 2.89}}, "the_crystal's_edges": {"r²SCAN+rVV10": {"top": {"ionisation_energy": 5.42, "electron_affinity": 0.44}, "bottom": {"ionisation_energy": 3.82, "electron_affinity": -1.15}, "gap": 4.98}, "one-shot HSE06": {"top": {"ionisation_energy": 6.17, "electron_affinity": -0.06}, "bottom": {"ionisation_energy": 4.57, "electron_affinity": -1.66}, "gap": 6.23}}, "change_in_the_crystal's_ionisation_energy_from_the_bare_film_as_the_faces'_mean": {"r²SCAN+rVV10": -2.78, "one-shot HSE06": -2.78, "methods_agree_on_the_sign": "yes"}}, "r²SCAN+rVV10_structure": {"about": "Coordinations are Hoppe's effective ones, with their weighted bond lengths. An anion's charge is Bader's, with its hydrogens'. A face's anions are those down to 1.2 Å under its outer layer of cations.", "space_group_within_0.05_A": "P1", "its_cut_leaves_two_like_faces": false, "the_crystal": {"coordination": 6.8, "bond_A": 2.131, "bader_charge_e": 2.67, "anions": ["4 O on 3 cations at 2.10 Å, -1.32 e", "4 O on 4 cations at 2.17 Å, -1.34 e"]}, "layers_of_cations_from_the_top": {"coordination": [6.6, 6.7, 6.7, 6.7, 6.3], "bond_A": [2.137, 2.126, 2.125, 2.125, 2.127], "bader_charge_e": [2.64, 2.66, 2.66, 2.66, 2.63]}, "spacings_between_them_A": [2.937, 2.958, 2.967, 2.875], "their_changes_from_the_crystal's_percent": [-0.1, 0.7, 1.0, -2.2], "each_face's_anions_and_any_foreign_ones_inside": {"top": ["3 NH3 on 1 cation at 2.37 Å, +0.03 e", "2 O on 2 cations at 2.04 Å, -1.30 e", "4 O on 3 cations at 2.11 Å, -1.32 e", "2 O on 4 cations at 2.18 Å, -1.34 e"], "bottom": ["3 NH3 on 1 cation at 2.40 Å, +0.02 e", "2 O on 2 cations at 2.05 Å, -1.31 e", "3 O on 3 cations at 2.12 Å, -1.33 e", "3 O on 4 cations at 2.19 Å, -1.35 e"]}, "cell_A": [[7.108, 0.0, 0.0], [3.538, 6.319, 0.0], [0.0, 0.0, 32.0]], "fractional_positions": {"H": "0.9166 0.1239 0.7811; 0.1523 0.9079 0.7772; 0.3664 0.5563 0.7704; 0.9839 0.5462 0.7702; 0.5922 0.3322 0.7601; 0.7421 0.5779 0.7600; 0.1208 0.1255 0.7547; 0.8028 0.7629 0.7429; 0.3584 0.3593 0.7424; 0.3559 0.8502 0.2561; 0.7472 0.9921 0.2543; 0.8339 0.1599 0.2465; 0.9825 0.5284 0.2443; 0.5214 0.5982 0.2434; 0.5902 0.7764 0.2292; 0.5894 0.2249 0.2276; 0.1909 0.3330 0.2207; 0.9565 0.3391 0.2189", "N": "0.0435 0.0395 0.7619; 0.8621 0.6021 0.7491; 0.4462 0.4411 0.7490; 0.5169 0.7356 0.2516; 0.6948 0.1553 0.2514; 0.0556 0.3685 0.2371", "O": "0.2468 0.2452 0.7200; 0.7247 0.9744 0.7111; 0.3212 0.8474 0.7028; 0.7940 0.3186 0.6977; 0.1336 0.6437 0.6861; 0.6722 0.6777 0.6630; 0.1275 0.1672 0.6512; 0.4957 0.2707 0.6504; 0.9229 0.9469 0.6272; 0.3979 0.6425 0.6166; 0.9906 0.5332 0.6131; 0.4691 0.9891 0.6091; 0.8014 0.3325 0.5909; 0.3296 0.3556 0.5696; 0.7892 0.8591 0.5612; 0.1711 0.9488 0.5583; 0.5868 0.6332 0.5335; 0.0551 0.3295 0.5241; 0.6491 0.2222 0.5204; 0.1300 0.6747 0.5179; 0.4615 0.0176 0.5000; 0.9895 0.0390 0.4772; 0.4455 0.5422 0.4681; 0.8344 0.6367 0.4653; 0.2404 0.3126 0.4418; 0.7120 0.0191 0.4333; 0.3096 0.9055 0.4295; 0.7911 0.3641 0.4238; 0.1246 0.7104 0.4004; 0.6470 0.7342 0.3850; 0.4699 0.3292 0.3790; 0.1199 0.1999 0.3741; 0.8608 0.0196 0.3494; 0.9825 0.5628 0.3433; 0.4246 0.6401 0.3358; 0.4717 0.0461 0.3275; 0.7970 0.3919 0.3054; 0.2909 0.4258 0.2916; 0.1391 0.9880 0.2869; 0.8685 0.7692 0.2773", "Hf": "0.9868 0.9859 0.6891; 0.9946 0.4543 0.6831; 0.4758 0.5373 0.6807; 0.4623 0.0191 0.6794; 0.6641 0.6693 0.5958; 0.6468 0.1611 0.5939; 0.1430 0.2110 0.5890; 0.1262 0.7035 0.5864; 0.3233 0.3521 0.5030; 0.3090 0.8442 0.5007; 0.7998 0.8988 0.4977; 0.7880 0.3894 0.4940; 0.9770 0.0391 0.4104; 0.9806 0.5158 0.4080; 0.4628 0.5919 0.4060; 0.4540 0.0659 0.4002; 0.5840 0.2889 0.3198; 0.6734 0.7151 0.3182; 0.0992 0.7604 0.3171; 0.1340 0.2524 0.3100"}}, "notes_on_the_results": {"doubts": ["The first empty level of the film lies so near the vacuum's that it may be a state of the vacuum.", "By formal charges, the crystal's polarisation and any moved ions leave over 11 μC/cm² on each face. So its energy and stress include those of the field and the changed polarisation throughout it, and aren't its faces' own."]}, "run_times": ["a crystal's r²SCAN+rVV10 relaxation in VASP, with steps from PET-MAD (12 atoms): 430 s on 8 vCPUs (AMD EPYC).", "a search of the faces with the learned potential PET-MAD, 5 runs (60 to 84 atoms): 342 to 2,030 s each on 16 vCPUs (AMD EPYC, Intel Xeon).", "a film's r²SCAN+rVV10 relaxation in VASP, with steps from PET-MAD, 12 runs (60 to 84 atoms): 678 to 2,149 s each on 16 vCPUs (AMD EPYC, Intel Xeon).", "relaxations with the learned potential PET-MAD, 2 runs (60 to 84 atoms): 81 to 161 s each on 8 vCPUs (AMD EPYC, Intel Xeon).", "a film's single points in VASP, in r²SCAN+rVV10, r²SCAN, PBEsol and the LDA, with Bader's charges by critic2, 2 runs (60 to 84 atoms): 958 to 3,093 s each on 16 vCPUs (Intel Xeon).", "a film's one-shot HSE06 single point in VASP, after one in r²SCAN+rVV10 (84 atoms): 1,276 s on 32 vCPUs (AMD EPYC).", "a crystal's single points in VASP, in r²SCAN+rVV10, r²SCAN, PBEsol and the LDA, with Bader's charges by critic2, 2 runs (12 atoms): 207 to 257 s each on 8 vCPUs (AMD EPYC).", "a crystal's one-shot HSE06 single point in VASP, after one in r²SCAN+rVV10, 3 runs (12 atoms): 124 to 188 s each on 8 vCPUs (AMD EPYC).", "a crystal's r²SCAN+rVV10 relaxation in VASP, with steps from PET-MAD (12 atoms): 473 s on 16 vCPUs (AMD EPYC).", "a crystal's single points in VASP, in r²SCAN+rVV10, r²SCAN, PBEsol and the LDA, with Bader's charges by critic2 (12 atoms): 176 s on 16 vCPUs (AMD EPYC).", "a film's one-shot HSE06 single point in VASP, after one in r²SCAN+rVV10 (60 atoms): 1,053 s on 16 vCPUs (AMD EPYC).", "a molecule's r²SCAN+rVV10 relaxation in VASP, and its single points in the other functionals (4 atoms): 344 s on 16 vCPUs (Intel Xeon)."]}